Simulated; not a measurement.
{"formula": "LiGdP4O12", "space_group": "C2/c", "property": "effective masses", "method": {"name": "r²SCAN without spin–orbit coupling or phonons, as the bare bands' conductivity masses, averaged over each edge's carriers at 300 K", "program": "The DFT code and BoltzTraP2 26.3.1", "known_error": "We have no test on magnets or on bands as narrow as its electrons' and holes', whose masses depend strongly on the functional, and whose real carriers often hop as small polarons."}, "notes": ["A carrier's mass is the harmonic mean over directions.", "The distance to the next band is the least at one k-point, among the states within 0.1 eV of the edge.", "A density-of-states mass is that of one band with both spins which would hold as many carriers.", "Spin–orbit coupling on its heavy atoms can change the masses markedly.", "The moments are held in their order, which a real crystal may have lost at 300 K. Another order, even of nearly the same energy, can halve or double a heavy mass.", "Values are capped at 50 mₑ. A heavier mass is only rough, and the interpolation's noise can make it far too light.", "Coordinates of k are in the reciprocal axes of the conventional cell.", "The remaining notes are on the crystal's structure and ground state.", "The gap in r²SCAN is typically 20 to 30% too narrow, by our tests.", "r²SCAN can choose the wrong magnetic order, or give one to a crystal that really has none."], "caution": "Some of these results are doubtful; see the notes after them.", "structure": {"cell": {"a": 16.359, "b": 7.04, "c": 9.668, "beta": 126.28}, "sites": [["Li", "4e", 0, 0.2048, 0.25], ["Gd", "4e", 0, 0.7018, 0.25], ["P", "8f", 0.1377, 0.0549, 0.614], ["P", "8f", 0.1471, 0.3464, 0.1973], ["O", "8f", 0.0649, 0.0049, 0.4277], ["O", "8f", 0.0716, 0.41, 0.2269], ["O", "8f", 0.1136, 0.2187, 0.6815], ["O", "8f", 0.1289, 0.3846, 0.03], ["O", "8f", 0.1579, 0.1219, 0.233], ["O", "8f", 0.2445, 0.082, 0.6456]], "relaxed_in": "r²SCAN", "starting_structure": "a calculated one from the Materials Project"}, "values": {"electron_mass_mₑ": "over 50", "electron_masses_by_direction_mₑ": {"along c": "over 50", "along b": "over 50", "normal to the bc plane": "over 50"}, "electron_density_of_states_mass_mₑ": 47, "effective_density_of_conduction_states_at_300_K_per_cm3": 8e+21, "conduction_bottom_at": "zone-boundary point k = (0.5, 0.5, 0)", "distance_to_the_next_conduction_band_of_its_spin_eV": 0.0, "distance_to_the_conduction_bottom_of_the_other_spin_eV": 1.56, "hole_mass_mₑ": 23, "hole_masses_by_direction_mₑ": {"at 2° from the normal to the bc plane": 18, "at 2° from c": 22, "along b": 33}, "hole_density_of_states_mass_mₑ": 11, "effective_density_of_valence_states_at_300_K_per_cm3": 9.4e+20, "valence_top_at": "near k = (0, 0.26, 0)", "distance_to_the_next_valence_band_of_its_spin_eV": 0.0, "distance_to_the_valence_top_of_the_other_spin_eV": 0.04}, "ground_state": {"method": "r²SCAN", "program": "dft", "energy_above_hull_meV_per_atom": 0, "magnetic_order": "ferromagnetic", "kind_of_order_is_decided_in_this_method": false}, "notes_on_the_results": {"notes": ["Electrons, whose edge lies at the zone-boundary point k = (0.5, 0.5, 0): 480 mₑ along c, 2400 along b and 5300 normal to the bc plane, with a harmonic mean of 1100. Their density-of-states mass, that of one band with both spins which would hold as many carriers as all their valleys do, is 46.6 mₑ. At the edge's own wavevector, the next band of its spin lies 0.01 eV higher. Among the states within 0.1 eV of the edge, that vertical distance falls to zero. The other spin's edge lies about 1.56 eV higher.", "HSE06 puts the conduction bottom at Γ, so the electrons' masses may differ from these.", "The conduction bottom is probably gadolinium's empty 4f level, as it chiefly was in 161 of the 162 similar crystals with such heavy electrons whose edges we analysed. The electrons' masses then depend strongly on where that level falls, and in one repeat a second code's was nearly three times as heavy.", "The remaining notes are on the crystal's structure and ground state.", "The magnetic order is undecided, since the lowest states are too close to rank with confidence."]}, "run_times": {"this_property": ["r²SCAN single point with band energies, 7 runs (36 atoms, 96 k-points, spin-polarised): from 21 s (bands at 2 k-points) to 1.8 min (bands at 160 k-points) on 16 vCPUs, summing to 9.1 min.", "BoltzTraP2, band interpolation and Boltzmann transport (36 atoms, 35 bands, 111 irreducible k-points): 12 s on 4 vCPUs (Intel Xeon).", "Together these used 2.4 vCPU-hours."]}}